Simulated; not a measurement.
{"formula": "SbTeI", "space_group": "C2/m", "property": "refractive index and optical absorption", "method": {"name": "r²SCAN+rVV10 by independent particles, moved to HSE06's gap, without excitons, local fields, phonons or spin–orbit coupling", "program": "dft", "known_error": "In our tests on 54 crystals with direct gaps over 1.2 eV, it missed the refractive index measured below the gap by 3% on average, while Abbe numbers were about a quarter too high, and absorption near the edge was often only half the measured."}, "notes": ["The onsets share the error of HSE06's gap. In our tests on 150 semiconductors to which it gave 1 to 4 eV, HSE06 missed the measured gap by 0.3 eV on average, and was up to about 1 eV too narrow in ionic ones.", "Coordinates of k are in the reciprocal axes of the conventional cell.", "The remaining notes are on the crystal's structure and ground state.", "With spin–orbit coupling a gap in r²SCAN+rVV10 is usually too narrow, so it needn't be nearer the real one than the gap without."], "caution": "Some of these results are doubtful; see the notes after them.", "values": {"refractive_index_at_long_wavelengths": 3.42, "electronic_permittivity": 11.7, "refractive_index_at_589_nm": 4.48, "refractive_index_at_589_nm_by_polarisation": {"at 14° from c": 3.68, "at 53° from a": 4.4, "along b": 5.23}, "birefringence_at_long_wavelengths": 0.598, "birefringence_at_589_nm": 1.545, "abbe_number": null, "onset_of_direct_absorption_at_1_per_μm_eV": 1.67, "onset_above_band_gap_eV": 0.47, "onset_of_direct_absorption_at_10_per_μm_eV": 2.06, "direct_absorption_at_589_nm_per_μm": 12, "efficiency_of_an_ideal_solar_cell_0.5_μm_thick_by_direct_absorption_percent": 19.0}, "structure": {"cell": {"a": 13.865, "b": 4.251, "c": 9.355, "beta": 129.02}, "sites": [["Sb", "4i", 0.1322, 0, 0.2554], ["Te", "4i", 0.1761, 0, 0.5955], ["I", "4i", 0.4193, 0, 0.1359]], "relaxed_in": "r²SCAN+rVV10", "starting_structure": "a measured one from the Crystallography Open Database"}, "ground_state": {"method": "r²SCAN+rVV10", "program": "dft", "energy_above_hull_meV_per_atom": 0, "magnetic_order": "none"}, "notes_on_the_results": {"notes": ["Every transition is moved up by 0.32 eV, which makes the least direct gap 1.62 eV, as in HSE06. The band gap in HSE06 is 1.20 eV, and without phonons nothing is absorbed between the two.", "The transition across r²SCAN+rVV10's least direct gap, at a point near k = (0.34, 0, 0.35), is allowed: its Kane energy 2|p|²/m is 1.19 eV, as a mean over polarisations.", "Some polarisation reaches 1 per μm at 1.62 eV, and at 1.82 eV all of them do, a spread of 0.20 eV. The first polarisation lies nearly perpendicular to the bc plane and the last at 7° from c, 89° apart.", "Up to 9 eV, the mean ε₂, smoothed, has a peak of 25 at 3.6 eV.", "Light of 589 nm lies above the direct gap, so the index there is the real part of a complex one, which we haven't tested and which can change fast with the wavelength. The mean index rises by 0.3801 from 656 to 486 nm, for an Abbe number of 9.1, which doesn't count, since the crystal absorbs at or near those wavelengths.", "Sunlight (AM1.5G) offers 40.1 mA/cm² above the band gap of 1.20 eV, of which a film 500 nm thick on a mirror, with no reflection at its front, absorbs 23.2 by direct transitions. With only the radiative loss of a perfect absorber with that gap, a film's efficiency would be 19.0%. With so indirect a gap a real film also absorbs with a phonon's help, as silicon does, and could be far more efficient.", "Local fields would lower the index and the absorption most for light polarised perpendicular to its chains. If p, d or f levels of Sb, Te and I form a band edge, spin–orbit coupling mixes them, which can shrink the spread between polarisations.", "Spin–orbit coupling, which is left out, narrows the least direct gap by 0.24 eV, and may move the onsets by as much.", "The remaining notes are on the crystal's structure and ground state.", "At its size, the gap in r²SCAN+rVV10 is typically 20 to 40% too narrow, by our tests, and can be under half the real one."]}, "run_times": {"this_property": ["HSE06 single point with band energies (6 atoms, 81 k-points, bands at 7 k-points): 28 s on 16 vCPUs (AMD EPYC).", "r²SCAN+rVV10 single point with independent-particle optics, 2 runs (6 atoms, 160 k-points): 30 s (1 k-point for the optics, 11 empty bands) and 6.2 min (37 empty bands) on 4 vCPUs (AMD EPYC).", "Together these used 34 vCPU-minutes."]}}